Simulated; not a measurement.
{"formula": "MgZnSe2", "space_group": "Cm", "property": "refractive index and optical absorption", "method": {"name": "r²SCAN+rVV10 by independent particles, moved to HSE06's gap, without excitons, local fields, phonons or spin–orbit coupling", "program": "dft", "known_error": "In our tests on 54 crystals with direct gaps over 1.2 eV, it missed the refractive index measured below the gap by 3% on average, while Abbe numbers were about a quarter too high, and absorption near the edge was often only half the measured."}, "notes": ["The onsets share the error of HSE06's gap. In our tests on 150 semiconductors to which it gave 1 to 4 eV, HSE06 missed the measured gap by 0.3 eV on average, and was up to about 1 eV too narrow in ionic ones.", "The remaining notes are on the crystal's structure and ground state.", "The gap in r²SCAN+rVV10 is typically 20 to 30% too narrow, by our tests."], "caution": "Some of these results are doubtful; see the notes after them.", "structure": {"cell": {"a": 13.559, "b": 4.079, "c": 7.104, "beta": 99.85}, "sites": [["Mg", "2a", 0, 0, 0], ["Mg", "2a", 0.2462, 0, 0.7406], ["Zn", "2a", 0.4946, 0, 0.492], ["Zn", "2a", 0.7485, 0, 0.2498], ["Se", "2a", 0.1914, 0, 0.0687], ["Se", "2a", 0.4372, 0, 0.8004], ["Se", "2a", 0.6782, 0, 0.5455], ["Se", "2a", 0.9321, 0, 0.3162]], "relaxed_in": "r²SCAN+rVV10", "starting_structure": "a calculated one from the Alexandria database"}, "values": {"refractive_index_at_long_wavelengths": 2.27, "electronic_permittivity": 5.15, "refractive_index_at_589_nm": 2.38, "refractive_index_at_589_nm_by_polarisation": {"perpendicular to the ab plane": 2.37, "along a": 2.38, "along b": 2.39}, "birefringence_at_long_wavelengths": 0.014, "birefringence_at_589_nm": 0.02, "abbe_number": 14, "onset_of_direct_absorption_at_1_per_μm_eV": 3.03, "onset_above_band_gap_eV": 0.03, "onset_of_direct_absorption_at_10_per_μm_eV": 4.07, "direct_absorption_at_589_nm_per_μm": 0, "efficiency_of_an_ideal_solar_cell_0.5_μm_thick_by_direct_absorption_percent": 4.1}, "ground_state": {"method": "r²SCAN+rVV10", "program": "dft", "energy_above_hull_meV_per_atom": 26, "magnetic_order": "none"}, "notes_on_the_results": {"notes": ["Every transition is moved up by 0.50 eV, which makes the least direct gap 3.00 eV, as in HSE06. That is also its band gap.", "The transition across r²SCAN+rVV10's least direct gap, at Γ, is allowed: its Kane energy 2|p|²/m is 12 eV, as a mean over polarisations. That is summed over the 3 transitions within about 0.03 eV of the lowest.", "The polarisations' onsets lie close together: their spread, from where one reaches 1 per μm to where all do, is 0.03 eV.", "Up to 10 eV, the mean ε₂, smoothed, has peaks of 13 at 6.2 eV and 9.0 at 8.3 eV.", "Sunlight (AM1.5G) offers 1.9 mA/cm² above the band gap of 3.00 eV, of which a film 500 nm thick on a mirror, with no reflection at its front, absorbs 1.7. With only the radiative loss of a perfect absorber with that gap, a film's efficiency would be 4.1%.", "Spin–orbit coupling, which is left out, narrows the least direct gap by 0.14 eV, and may move the onsets by as much."]}, "run_times": {"this_property": ["HSE06 single point (8 atoms, 64 k-points): 49 s on 16 vCPUs (AMD EPYC).", "r²SCAN+rVV10 single point with independent-particle optics, 2 runs (8 atoms, 80 k-points): 28 s (1 k-point for the optics, 17 empty bands) and 6.4 min (37 empty bands) on 4 vCPUs (AMD EPYC).", "Together these used 41 vCPU-minutes."]}}